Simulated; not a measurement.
{"title": "Dissociative adsorption, on bare Cu(111): ZnEt₂ dissociates at its bond to Et", "sort": "dissociative adsorption", "process": "Steps of this sort occur in chemical vapour and atomic layer deposition. These molecules and this surface are one of many combinations that were calculated for comparison, and need not be a working process.", "equation": "ZnEt₂ → ZnEt* + Et*", "notation": "A star marks what is bound to the surface. Et is ethyl.", "surface": "bare Cu(111)", "molecules": ["ZnEt₂, diethylzinc (DEZ)"], "series": [{"series": "on several surfaces: ZnEt₂ dissociates at its bond to Et", "what_changes": "the surface", "here": "bare Cu(111)"}, {"series": "on bare Cu(111): ZnEt₂ loses one Et after another, the first as it arrives from the gas", "what_changes": "the number of ligands already lost", "here": 0}], "method": {"slab": "The slab was cut from the bulk crystal, with 4 atomic layers. The lowest 2 are held at the bulk's places. The cell has r²SCAN+rVV10's own lattice constants. For this record DFT relaxed all but the 32 held atoms of the slab's 64 (Cu₆₄), in a periodic cell of 10.07 by 10.07 Å at 120° (0.88 nm²) that is 25 Å high.", "dft": "Plane-wave PAW DFT in our DFT code, with a cutoff of 510 eV (around which the plane waves fade out), a 4×4 mesh of k-points shifted from Γ by 0.5 and 0.5 of a step, Gaussian smearing of 0.2 eV and a dipole correction. Each gas is one molecule in a box, at the same cutoff. Structures were converged on r²SCAN+rVV10's own forces, to 0.03 eV/Å unless a doubt says otherwise, by our optimiser, in which a learned potential only chooses the next point. Each energy is then a single point with a search for lower electronic states, magnetic ones included. The values in rev-vdW-DF2 and RPBE are such single points on r²SCAN+rVV10's structures, and not those methods' own minima or saddles. RPBE has no dispersion term, so can put a state that dispersion binds, as it does a large adsorbed molecule, far too high.", "search": "Paths were searched with the potential PET-MAD (PET-MAD-S 1.6, learned from r²SCAN without spin), with D3(BJ) added. From 4 choices of reacting atoms it relaxed 224 poses with the bonds half made, tried to climb from 32 of them to saddles, and drove the bonds from 20 other starts, and found 27 paths, repeats included. The choices were of these sorts: over one Cu atom; with the molecule's Zn brought to a Cu atom bonded to nine Cu, and its C to a Cu atom bonded to nine Cu. A second learned potential made 166 further searches for saddles and relaxed 200 poses of the adsorbed gas. One of the lowest paths was then tried in DFT. A lower path, or another reaction altogether, may exist. Any barrier between the gas and the path's start wasn't searched for in DFT.", "zero_point_terms": "They are harmonic, from the vibrations of 16 atoms at and around the reacting bonds, with all the others held. Each is for r²SCAN+rVV10's own states, and needn't suit a method whose value is between others.", "warnings": "The optimiser's points go through the program's interface for dynamics, which can warn of a trajectory's energy whenever the search jumps to an unrelated structure. A real change of electronic state at a given structure shows against its single point, and is then listed as a doubt."}, "known_errors": ["This sort of step missed our check against measurements. Against 10 barriers from the gas to the dissociation of H₂, CH₄ and NH₃ on elemental metals, derived from experiments, r²SCAN+rVV10 was off by 0.34 eV on average (55% of their mean size), and too low in 9. Of 24 differences over 0.3 eV between those cases, r²SCAN+rVV10 had the right sign in 24, and was off by 0.26 eV (35%) on average. Most of the references are for a rigid face, where ours relaxes. That of H₂ on Ru is on the way in from the gas, where ours is a later saddle. No precursor was checked.", "In 97 random steps of this kind, searched with one potential, a second search with twice the tries found a path more than 0.1 eV lower, or one with no barrier, in 16, where barriers averaged 0.9 eV. Three slower ones hadn't ended, and neither search can find a mechanism that wasn't among its routes.", "On our structures, mostly of non-metals, VASP's single points repeated 133 of r²SCAN+rVV10's barriers to 0.008 eV on average (1% of their mean size), and 159 reaction energies to 0.012 eV (1%). A finer k-mesh moved such values by under 0.01 eV on average (under 1%), and by 0.17 eV at most.", "Energies are electronic ones, extrapolated to no smearing, with no zero-point, thermal or entropy terms and no spin–orbit coupling. They hold for this slab and coverage, and the slab's size wasn't varied for this case."], "reacting_bonds": {"site_and_mechanism": "over one Cu atom (as the search began, since a pair that it drew together doesn't meet on the path)", "bonds_to_break": ["Zn65–C67"], "pairs_that_the_search_drew_together": ["Zn65–Cu60", "C67–Cu60"]}, "outcome": "No barrier was found along this path. DFT followed it downhill to the reacted state. It starts 0.31 eV below the reactants apart, with the gas's nearest atom 3.4 Å from one of the surface's. The gas can also stay whole, as the adsorbed complex, and the barrier from that is unknown.", "values": [{"quantity": "barrier from the path's start to its end", "definition": "No saddle was found, in r²SCAN+rVV10. The other methods didn't test that.", "eV": {"r²SCAN+rVV10": 0.0}}, {"quantity": "adsorption energy", "definition": "The energy of the adsorbed complex less that of the reactants apart. It's negative where the gas binds, before it reacts. Only places near the reacting sites were searched.", "eV": {"r²SCAN+rVV10": -1.17, "rev-vdW-DF2": -0.75, "RPBE": 0.46}, "agreement": "The slab's 2 methods with dispersion agree on the sign, and span 0.42 eV, or 36% of r²SCAN+rVV10's value. RPBE, without dispersion, has the opposite sign to r²SCAN+rVV10.", "zero_point_term_to_add_eV": {"r²SCAN+rVV10": -0.04}}, {"quantity": "reaction energy", "definition": "The energy of the path's end less that of the reactants apart. It's negative where the step releases energy. The product is the minimum in which this path ends, and may not be the lowest.", "eV": {"r²SCAN+rVV10": -1.55, "rev-vdW-DF2": -1.07, "RPBE": 0.12}, "agreement": "The slab's 2 methods with dispersion agree on the sign, and span 0.48 eV, or 31% of r²SCAN+rVV10's value. RPBE, without dispersion, has the opposite sign to r²SCAN+rVV10.", "zero_point_term_to_add_eV": {"r²SCAN+rVV10": -0.03}}], "notes": ["A separate search over sites and conformers found no product of this equation alone that lies more than 0.05 eV below this path's."], "states": {"about": "All of these are r²SCAN+rVV10's, unless a key names another method. An atom's number is its place in the cell, and a bonded neighbour is any atom within about 1.3 times the sum of the covalent radii, which at a saddle can be a mere contact. Energies count from the surface before the step, with any arriving gas far away. Where a molecule has no bound empty level, its LUMO is a state of its box. A d band's centre is taken from 10 eV below the Fermi level to 5 eV above. The dipole is the whole cell's, and is positive where its positive end is on top.", "in_order": [{"state": "the surface before the step", "is": "a minimum", "bonded_neighbours_Å": {"Cu60": "9 Cu at 2.50 to 2.52"}, "bader_charges_e": {"Cu60": -0.03}, "work_function_eV": 4.93, "d_band_centres_from_the_fermi_level_eV": {"Cu60": -2.64}, "dipole_e_Å": 0.0}, {"state": "the arriving gas", "is": "a molecule of ZnC₄H₁₀", "lengths_Å": {"Zn65–C67": 1.93}, "bonded_neighbours_Å": {"Zn65": "C67 1.93, C74 1.93", "C67": "H72 1.10, H71 1.10, C66 1.53, Zn65 1.93"}, "bader_charges_e": {"Zn65": 0.78, "C67": -0.31}, "homo_lumo_gap_eV": {"r²SCAN+rVV10": 5.15}}, {"state": "the adsorbed complex", "is": "a minimum off the path, the lowest that was found with the gas whole, which may lie at another site", "energy_eV": -1.17, "lengths_Å": {"Zn65–C67": 1.99, "Zn65–Cu55": 2.47, "Zn65–Cu60": 2.47}, "bonded_neighbours_Å": {"Cu55": "Zn65 2.47, 9 Cu at 2.50 to 2.57", "Cu60": "Zn65 2.47, 9 Cu at 2.51 to 2.57", "Zn65": "C67 1.99, C74 1.99, Cu55 2.47, Cu60 2.47", "C67": "H72 1.10, H71 1.10, C66 1.53, Zn65 1.99"}, "bader_charges_e": {"Cu55": 0.0, "Cu60": 0.01, "Zn65": 0.66, "C67": -0.3, "sum over the atoms from the gas": -0.05}, "work_function_eV": 4.37, "dipole_e_Å": 0.28, "other_bonds_since_the_reactants": "Cu55–Zn65 formed"}, {"state": "the path's start", "is": "no minimum, but the point from which DFT's free relaxation began, as the potential's search placed it", "energy_eV": -0.31, "lengths_Å": {"Zn65–C67": 1.93, "Zn65–Cu60": 4.59, "C67–Cu60": 4.33}}, {"state": "the path's end", "is": "a minimum", "energy_eV": -1.55, "lengths_Å": {"Zn65–C67": 4.38, "Zn65–Cu60": 3.5, "C67–Cu60": 2.26}, "bonded_neighbours_Å": {"Cu60": "C67 2.26, 9 Cu at 2.46 to 2.56", "Zn65": "C74 1.96, Cu59 2.46, Cu63 2.46, Cu64 2.48", "C67": "H71 1.11, H72 1.11, C66 1.54, Cu56 2.23, Cu60 2.26, Cu57 2.27"}, "bader_charges_e": {"Cu60": 0.13, "Zn65": 0.51, "C67": -0.34, "sum over the atoms from the gas": -0.15}, "work_function_eV": 4.4, "dipole_e_Å": 0.27, "other_bonds_since_the_reactants": "Cu56–C67, Cu57–C67, Cu59–Zn65, Cu63–Zn65 and Cu64–Zn65 formed"}]}, "structures": {"about": "Positions in Å of the reacting groups and the atoms that hold them, with the vacuum along +z. The slab is periodic in its plane, so two bonded atoms may be printed a cell apart. The minima and saddles are r²SCAN+rVV10's.", "the path's start": "Cu56 3.77 3.64 12.15; Cu57 5.03 5.82 12.15; Cu59 7.54 1.46 12.15; Cu60 6.28 3.64 12.15; Cu63 10.06 1.46 12.15; Cu64 8.80 3.64 12.14; Zn65 7.65 2.88 16.47; C66 4.84 3.03 17.18; C67 5.96 3.82 16.47; H68 3.94 3.64 17.32; H69 4.55 2.15 16.62; H70 5.15 2.69 18.17; H71 6.14 4.76 17.00; H72 5.64 4.11 15.46; C73 10.48 2.86 17.16; C74 9.31 1.95 16.78; H75 10.22 3.56 17.96; H76 11.35 2.29 17.50; H77 10.81 3.47 16.31; H78 9.58 1.30 15.94; H79 9.09 1.27 17.62", "the path's end": "Cu56 3.81 3.66 12.22; Cu57 5.01 5.81 12.20; Cu59 7.55 1.45 12.14; Cu60 6.27 3.63 12.22; Cu63 10.06 1.46 12.13; Cu64 8.80 3.64 12.12; Zn65 8.82 2.17 14.13; C66 4.00 3.72 14.88; C67 5.03 4.37 13.95; H68 4.25 3.94 15.93; H69 2.98 4.08 14.70; H70 3.98 2.63 14.77; H71 6.03 3.98 14.22; H72 5.10 5.44 14.20; C73 10.50 3.05 16.26; C74 9.12 2.44 16.04; H75 10.61 4.01 15.75; H76 10.71 3.22 17.32; H77 11.30 2.40 15.88; H78 9.02 1.48 16.55; H79 8.33 3.09 16.43"}, "run_times": ["search for the step's paths with the learned potential PET-MAD and D3(BJ) (79 atoms): 4,956 s on 16 vCPUs (AMD EPYC).", "first guesses at the step's saddles with the learned potential PET-MAD and D3(BJ) (79 atoms): 477 s on 16 vCPUs (AMD EPYC).", "searches for saddles and their ends with a learned potential, and not DFT, 3 runs (79 atoms): 37 to 102 s each on one shared H100.", "turning groups about their bonds, with no energies: 3 s on 4 vCPUs (AMD EPYC).", "relaxations with a learned potential, and not DFT, 2 runs (79 atoms): 18 to 44 s each on one shared H100.", "checks of the proposed structures with the learned potential PET-MAD and D3(BJ), 2 runs (79 atoms): 12 to 110 s each on 8 vCPUs (AMD EPYC).", "r²SCAN+rVV10 relaxation in our DFT code, with the learned potential PET-MAD choosing the steps, 9 runs (64 to 79 atoms): 72 to 1,540 s each on 16 vCPUs (AMD EPYC, Intel Xeon).", "r²SCAN+rVV10 single point in our DFT code, with a search for lower electronic states, 11 runs (64 to 79 atoms): 537 to 2,217 s each on 16 vCPUs (AMD EPYC, Intel Xeon).", "r²SCAN+rVV10 relaxation of a molecule in our DFT code, with the learned potential PET-MAD choosing the steps (15 atoms): 26 s on 8 vCPUs (AMD EPYC).", "r²SCAN+rVV10 single point of a molecule in our DFT code, with a search for lower electronic states (15 atoms): 30 s on 8 vCPUs (AMD EPYC).", "r²SCAN+rVV10 search for saddles and their ends in our DFT code, with the learned potential PET-MAD choosing the steps (79 atoms): 6,321 s on 16 vCPUs (AMD EPYC).", "search for the lowest product with the learned potential PET-MAD and D3(BJ) (79 atoms): 268 s on 16 vCPUs (AMD EPYC).", "rev-vdW-DF2 single point of a molecule in our DFT code, with a search for lower electronic states (15 atoms): 25 s on 8 vCPUs (Intel Xeon).", "RPBE single point of a molecule in our DFT code, with a search for lower electronic states (15 atoms): 13 s on 8 vCPUs (Intel Xeon).", "rev-vdW-DF2 single point in our DFT code, with a search for lower electronic states (64 atoms): 382 s on 16 vCPUs (AMD EPYC).", "RPBE single point in our DFT code, with a search for lower electronic states (64 atoms): 287 s on 16 vCPUs (AMD EPYC).", "rev-vdW-DF2 single points on 2 structures in our DFT code, with a search for lower electronic states (79 atoms): 1,188 s on 16 vCPUs (AMD EPYC).", "RPBE single points on 2 structures in our DFT code, with a search for lower electronic states (79 atoms): 1,394 s on 16 vCPUs (Intel Xeon).", "r²SCAN+rVV10 force constants by finite differences in our DFT code, 3 runs (64 to 79 atoms): 233 to 5,220 s each on 16 vCPUs (AMD EPYC, Intel Xeon).", "r²SCAN+rVV10 force constants by finite differences in our DFT code (15 atoms): 472 s on 8 vCPUs (Intel Xeon)."]}